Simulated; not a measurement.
{"formula": "Ti9ZnAl2", "space_group": "P4/mmm", "property": "altermagnetism and spin splitting", "method": {"name": "r²SCAN", "program": "dft", "known_error": "Its classing of a given order agreed with a second analysis for all 137 antiferromagnets in our tests, so it is as sure as the calculated order and structure."}, "caution": "Some of these results are doubtful; see the notes after them.", "structure": {"cell": {"a": 4.046, "c": 12.055}, "sites": [["Ti", "1a", 0, 0, 0], ["Ti", "2e", 0, 0.5, 0.5], ["Ti", "2g", 0, 0, 0.3309], ["Ti", "4i", 0, 0.5, 0.1657], ["Zn", "1c", 0.5, 0.5, 0], ["Al", "2h", 0.5, 0.5, 0.332]], "relaxed_in": "r²SCAN", "starting_structure": "a calculated one from the Alexandria database"}, "values": {"is_altermagnet": false, "largest_spin_moment_within_a_sphere_μB": 0.56, "best_other_order_less_best_altermagnet_meV_per_magnetic_atom": -3.2}, "ground_state": {"method": "r²SCAN", "program": "dft", "energy_above_hull_meV_per_atom": 22, "magnetic_order": "antiferromagnetic"}, "notes_on_the_results": {"notes": ["In the calculated order, spins are opposed in all of the Ti2–Ti2 pairs at 2.86 Å and in all of the Ti4–Ti4 pairs at 2.86 Å. An element's sites are numbered as they come in the structure. The real crystal's pattern can be another.", "It isn't an altermagnet, since a translation takes one spin's atoms to the other's, which makes the two spins' bands the same at every k-point. Of the orders that were searched, the best altermagnet lies within 4 meV per magnetic atom of it, which is too close to rank. That compares the best order of each sort on the structure and k-points of the search's rougher runs, and so leaves out what each gains by relaxing.", "The remaining notes are on the crystal's structure and ground state.", "DFT often gives a metal weak moments that the real one lacks, so this one's may not be real."]}}